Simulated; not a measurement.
{"formula": "Eu3(BO3)2", "space_group": "C2/c", "property": "band gap and magnetic moments under pressure", "method": {"name": "r²SCAN, from cells of slightly less and more volume with the shape and atoms relaxed, at 0 K", "program": "dft", "known_error": "In our tests of r²SCAN on nine mostly stiff crystals without moments, the gap's dE/d ln V was on average 1.0 eV from the measured one and its dE/dP 7 meV per GPa, though a soft crystal's error per GPa can be many times that, and those tests say nothing of a magnet's slopes."}, "notes": ["The remaining notes are on the crystal's structure and ground state.", "r²SCAN can make the volume of a compound of divalent Eu 5% too small.", "r²SCAN puts europium's filled 4f states too high, so the real gap may be much wider than r²SCAN's.", "r²SCAN can choose the wrong magnetic order, or give one to a crystal that really has none."], "caution": "The crystal's structure or ground state is in some doubt; see the notes after the results.", "structure": {"cell": {"a": 9.663, "b": 9.057, "c": 6.851, "beta": 99.03}, "sites": [["Eu", "4e", 0, 0.1155, 0.25], ["Eu", "8f", 0.187, 0.4381, 0.0669], ["B", "8f", 0.1375, 0.2432, 0.6261], ["O", "8f", 0.0461, 0.3267, 0.4952], ["O", "8f", 0.1374, 0.0905, 0.6127], ["O", "8f", 0.2353, 0.3124, 0.7663]], "relaxed_in": "r²SCAN", "starting_structure": "a measured one from the Crystallography Open Database"}, "values": {"gap_slope_with_pressure_meV_per_GPa": 18.9, "gap_slope_with_log_volume_eV": -1.42, "least_direct_gap_slope_with_log_volume_eV": -1.42, "log_moment_slope_with_log_volume": 0.01, "hydrostatic_bulk_modulus_GPa": 74.9}, "ground_state": {"method": "r²SCAN", "program": "dft", "energy_above_hull_meV_per_atom": 4, "band_gap_eV": 0.58, "magnetic_order": "ferromagnetic"}, "notes_on_the_results": {"notes": ["With 2% less and more volume (steps of 0.02 in ln V), and the shape and atoms relaxed, in the same magnetic order, the pressure changes by +1.51 and −1.48 GPa, which is a bulk modulus of 74.9 GPa. Each 1% of volume changes a by 0.43%, b by 0.12% and c by 0.56%, and the angles too.", "The r²SCAN gap changes by +31 meV when squeezed and by −26 meV when stretched, so dE/d ln V is −1.42 eV and dE/dP is 18.9 meV per GPa.", "The gap stays direct, so the least direct gap has nearly the same slope.", "The integral of the spin density's size, which is 1.94 μB per atom, changes by −0.02% when squeezed and by +0.02% when stretched, so d ln m/d ln V is 0.01. The net moment doesn't change.", "The remaining notes are on the crystal's structure and ground state.", "The crystal's relaxation began in space group R-3c with 22 atoms in the primitive cell, and didn't keep that symmetry.", "Going by its formulas, the lowest mixture of competing phases holds more trivalent Eu than the crystal does. r²SCAN binds that ion too weakly, and so puts the crystal too low against that mixture."]}, "run_times": {"this_property": ["r²SCAN relaxation in a fixed cell, 9 runs (44 atoms, 72 k-points, spin-polarised): from 81 s (2 steps) to 3.3 min (5 steps) on 16 vCPUs (AMD EPYC), summing to 20 min.", "r²SCAN single point, 3 runs (22 atoms, 147 k-points, spin-polarised): 22 to 28 s each on 16 vCPUs (AMD EPYC), summing to 78 s.", "r²SCAN single point with band energies, 3 runs (22 atoms, 147 k-points, bands at 59 k-points, spin-polarised): 31 to 41 s each on 16 vCPUs (AMD EPYC), summing to 1.9 min.", "Together these used 6.2 vCPU-hours."]}}